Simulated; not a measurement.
{"formula": "Y8GeSe4S3", "space_group": "R-3m", "property": "optical response and colour of a metal", "method": {"name": "r²SCAN", "program": "dft", "known_error": "In our tests on 21 metals, its reflectance near 633 nm missed the measured one by 4 percentage points in the median, but by 19 to 28 in copper, TiN and AuAl₂, and in an earlier test by 38 in VN."}, "notes": ["The spectrum is that of independent particles, without local fields or spin–orbit coupling. The free electrons' damping isn't calculated, but taken as 0.1 eV. The transitions between bands are smeared by 0.1 eV, and their lifetimes, which would smooth peaks and dips, are left out.", "A reflectance is a flat surface's at normal incidence, and the colour is that of its mirror reflection in daylight. They and ε are means over polarisations. The film is free-standing and has that mean ε, and the sunlight is AM1.5G. The sphere is far smaller than the wavelength, and a value for a range is a mean over photon energy.", "The lowest plasmon is taken as the first energy at which ε₁ rises through zero with an ε₂ under 2, or under 5 if that zero is sharp. The strongest peak of energy loss can lie far higher. Over 8 eV ε₁ often grazes zero, so the plasmon can be many eV wide, and another zero could have counted. Its energy hasn't been tested against measurement."], "structure": {"cell": {"a": 8.014, "c": 19.957}, "sites": [["Y", "6c", 0, 0, 0.2578], ["Y", "18h", 0.1662, 0.8338, 0.5897], ["Ge", "3a", 0, 0, 0], ["Se", "3b", 0, 0, 0.5], ["Se", "9d", 0.5, 0, 0.5], ["S", "9e", 0.5, 0, 0]], "relaxed_in": "r²SCAN", "starting_structure": "a calculated one from the Alexandria database"}, "values": {"unscreened_plasma_energy_of_free_electrons_eV": 3.85, "least_unscreened_plasma_energy_over_polarisations_eV": 3.07, "polarisation_of_plasmon_and_onset": "across c", "lowest_plasmon_eV": 17.09, "interband_onset_eV": null, "reflectance_percent": {"450 nm": 21, "550 nm": 24, "633 nm": 40, "650 nm": 47}, "permittivity_at_633_nm": {"ε1": -1.5, "ε2": 3.5}, "interband_ε2": {"0.5 eV": 43, "0.75 eV": 15, "1 eV": 20, "1.25 eV": 9.4, "1.5 eV": 6.0, "2 eV": 3.4, "3 eV": 4.2, "5 eV": 6.1}, "plasmonic_quality_−ε1/ε2_at_633_nm": 0.43, "colour_CIELAB": {"L*": 59, "a*": 7, "b*": 9, "C*": 11}, "sunlight_absorbed_by_an_opaque_piece_percent": 46, "daylight_through_a_10_nm_film_percent": 65, "width_of_hyperbolic_range_eV": 0.0, "absorption_of_a_small_sphere_in_water_um2_per_um3": {"400 to 700 nm": 31, "700 to 1350 nm": 13}, "mean_interband_ε2_from_800_to_2500_nm": 16}, "ground_state": {"method": "r²SCAN", "program": "dft", "energy_above_hull_meV_per_atom": 4, "magnetic_order": "none"}, "notes_on_the_results": {"notes": ["The free electrons' plasma energy is 3.85 eV (4.2 across c and 3.1 along c). The plasmon is given for light polarised across c, where the crystal conducts best. That polarisation's ε₁ first rises through zero at 2.08 eV, but with an ε₂ of 2.8 that is too damped to count as a plasmon. With such a loss a zero counts only if its width is under a fifth of its energy, and this one's width is 0.56 eV. The lowest zero that is sharp, or has little loss, is the plasmon at 17.09 eV.", "Up to 8 eV, the mean ε₂ of the transitions between bands has local peaks of 4.7 at 2.4 eV and 8.1 at 5.7 eV. For light polarised across c, the ε₂ of the transitions between bands is already over 1 at 0.3 eV, the lowest energy that is looked at, so no onset is given. A clear window, in which it stays under 1 just above the plasmon, is looked for only where the plasmon lies under 5 eV.", "At 633 nm, depending on the polarisation, it reflects 39% across c and 41% along c, a contrast of 3 points by the unrounded values.", "Between 0.5 and 5 eV, a small sphere of it in water absorbs with its most prominent peak at 1.84 eV, where its cross-section for each volume is 61 μm² per μm³ and ε is −3.1 + 2.5i for the polarisation that absorbs most. The sphere's plasmon needs ε₁ near −3.5 and a small ε₂.", "From 7.56 eV to 7.90 eV, ε₁ is negative for one polarisation and positive for another, and that is the widest of several such stretches. But to count as hyperbolic it has to be larger in size than ε₂ in both, and no such range is 0.05 eV wide. Within that stretch it comes nearest at 7.71 eV, where ε is 0.31 + 6.5i across c and −0.29 + 6.6i along c."]}, "run_times": {"this_property": ["r²SCAN single point with independent-particle optics (16 atoms, 6×6×6 k-mesh, 237 bands, k·p interpolation between the k-points): 3.4 min on 4 vCPUs (AMD EPYC)."]}}